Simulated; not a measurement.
{"formula": "SiSeS", "space_group": "Ima2", "property": "surface energy and band edges", "of": {"face": "(0 0 1)", "terminations": ["S, with Si at 1.18 Å beneath it as cut", "Se, with Si at 1.27 Å beneath it as cut"]}, "method": {"name": "r²SCAN+rVV10 on a slab", "program": "dft"}, "notes": ["The cut breaks no bond between nearest neighbours.", "The slab's two sides differ, so its energy and stress are their means, and any pair of numbers is in the order of the terminations.", "The slab is bare and stoichiometric. A learned potential (PET-OMat) chose its cut.", "The remaining notes are on the crystal's structure and ground state.", "The gap in r²SCAN+rVV10 is typically 20 to 30% too narrow, by our tests."], "caution": "Some of these results are doubtful; see the notes after them.", "values": {"mean_surface_energy_J_per_m2": null, "ionisation_energy_eV": null, "electron_affinity_eV": null}, "structure": {"cell": {"a": 5.67, "b": 9.736, "c": 5.747}, "sites": [["Si", "4a", 0, 0, 0], ["Se", "4b", 0.25, 0.1278, 0.2209], ["S", "4b", 0.25, 0.6118, 0.2947]], "relaxed_in": "r²SCAN+rVV10", "starting_structure": "a calculated one from the Open Quantum Materials Database", "slab": {"atoms": 42, "thickness_A": 20.1, "surface_cell": {"a": 5.67, "b": 9.74, "gamma": 90.0}}}, "ground_state": {"method": "r²SCAN+rVV10", "program": "dft", "energy_above_hull_meV_per_atom": 18, "magnetic_order": "none"}, "notes_on_the_results": {"notes": ["As cut, the slab has an electric field inside, from a polar cut or from charge that passes between its sides, and it wasn't relaxed. Another termination of this face needn't have one. Such a field tilts a slab's levels, and makes its energy depend on its thickness. So its figures are unreliable, and none is given as a value."], "on_the_method": {"known_error": "None applies, since it gives no value."}}, "run_times": {"this_property": ["The learned potential PET-OMat, first guess at the structure, which DFT may not use (6 atoms): 12 s on 4 vCPUs (AMD EPYC).", "The learned potential PET-OMat, screening and relaxations of candidate slabs, 5 runs (at most 128 atoms): from 30 s (1 face) to 3.6 min (14 faces) on 16 vCPUs (AMD EPYC), summing to 7.1 min.", "r²SCAN+rVV10 single point, 5 runs (cell with vacuum): from 15 s (30 atoms, 16 k-points) to 36 s (54 atoms, 8 k-points) on 16 vCPUs (AMD EPYC), summing to 1.9 min.", "r²SCAN+rVV10 single point, 7 runs: from 8 s (6 atoms, 108 k-points) to 20 s (18 atoms, 16 k-points, cell with vacuum) on 4 vCPUs (AMD EPYC), summing to 87 s.", "r²SCAN+rVV10 relaxation in a fixed cell, 2 runs (9 k-points, cell with vacuum, 6 steps): 15 s (18 atoms) and 20 s (30 atoms) on 16 vCPUs (AMD EPYC).", "r²SCAN+rVV10 single point with band energies (30 atoms, 16 k-points, bands at 28 k-points, cell with vacuum): 35 s on 16 vCPUs (AMD EPYC).", "r²SCAN+rVV10 single point with band energies, 2 runs (6 atoms, bands at 1 k-point): 6 s (48 k-points) and 7 s (4×4×4 k-mesh) on 4 vCPUs (AMD EPYC).", "HSE06 single point with band energies (6 atoms, 4×4×4 k-mesh, bands at 2 k-points): 12 s on 16 vCPUs (AMD EPYC).", "HSE06 single point (18 atoms, 9 k-points, cell with vacuum): 21 s on 16 vCPUs (AMD EPYC).", "Together these used 3.0 vCPU-hours.", "These runs were for 5 cuts of its faces together."]}}